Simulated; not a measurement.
{"subject": "Diffusion of one Sb adatom at an A step (with a square microfacet) of fcc Co(111)", "series": ["Adatoms at an A step (with a square microfacet) of fcc Co(111), in which the adatom changes", "Sb adatoms at an A step (with a square microfacet) of metals' close-packed faces, in which the substrate's metal changes"], "substrate": "The cell has Co₈₀ and one adatom, in 10.06 × 10.37 Å at 90°, and is 24.0 Å high. It was cut from the fcc crystal (a = 3.557 Å in RPBE), with close-packed rows along x, and its lowest 40 atoms are held. The slab is the vicinal (3 2 2) face, whose straight steps have no kinks and lie only four or five rows apart. In RPBE the slab's moments of over 0.3 μB are all parallel. The clean slab was relaxed in each semilocal method, also from one random shake, which found nothing lower by over 0.02 eV. No other reconstruction was tried, whatever the real face does.", "method": {"RPBE": "Plane-wave PAW in the DFT code, with a cutoff of 420 eV (the middle of a smooth one), 3 × 3 k-points centred on Γ, Gaussian smearing of 0.15 eV extrapolated to zero, and a dipole correction. Spin is collinear, with a free moment. Each site and saddle is converged to 0.03 eV/Å on DFT's own forces, and each saddle's DFT curvature along its path is negative or nearly zero, unless a doubt says otherwise. Forces had an SCF tolerance of 1e-6 eV an atom, which is looser than the default. Each energy had the default, and the program's search for lower electronic states. In a magnetic slab that search keeps the order of the slab's moments.", "r²SCAN+rVV10": "Converged in the same way at its own lattice constant (-1.5%), with a cutoff of 510 eV. Its points began at RPBE's, and it had no search of its own for other sites or paths.", "search": "The learned potential PET-OMat-S v1.0.0, corrected to this case's 31 RPBE points, proposed the structures. From 17 unlike places it found 4 sites and traced 3 paths between sites, and 1 exchange with one surface atom, of which DFT followed the lowest if it came within about 0.6 eV of the hops. Every energy here is DFT's, but which sites a saddle joins, and the stability of each point in other directions, rest on that corrected potential.", "left_out": "The energies have no zero-point or thermal part, and no spin–orbit coupling. The cell is neutral, and the surface has no defects but those named."}, "known_errors": ["Against 5 measured barriers along steps, r²SCAN+rVV10's median error is 35% (0.27 eV), and against 10 measured Ehrlich–Schwoebel barriers it is 0.15 eV (120% of their mean size), with 0.68 eV the worst. PBEsol's are 39% and 136%, and RPBE's 30% and 98%. Always guessing the median measured value would err by 18% and 0.05 eV (44%), so both miss our marks. It was noticed afterwards that one measured descent probably counts from a trap at the step's brink. Counted so, r²SCAN+rVV10's median error falls to 0.10 eV (85%), which still misses. Real steps have kinks, at which descent can be easier. On flat faces, mostly of metals, r²SCAN+rVV10's barriers have a median error of 26% against 87 measurements, which misses our mark of 20%.", "Against 26 measured adsorption energies of metal atoms, nearly all on metals, r²SCAN+rVV10's median error is 26% (0.53 eV; always guessing the measured median gives 15%), and it binds too strongly in 21. That misses our mark of 10%.", "A harder search from other starts, begun on another potential, was made for 7 random cases of this sort (1 slower one had not ended, and may do worse). It changed none of 27 barriers by over 0.03 eV, and 1 more had a value in only one of the searches. Rearranged structures are only met by chance, and it met one over 0.1 eV below the usual search's lowest in none of those cases.", "In 4 random cases at steps, one more layer with a finer k-mesh and more vacuum changed barriers by a mean of 0.02 eV (4% of their mean size) and at most 0.05 eV, and adsorption energies by a mean of 0.01 eV (1% or less of their mean size) and at most 0.01 eV. It changed one case's Ehrlich–Schwoebel barriers by more, from +0.09 to -0.06 eV by a hop, and from -0.07 to -0.16 by exchange. Wider terraces weren't tried. "], "meanings": "An adsorption energy is from the clean slab and the free atom, and is negative where the atom binds. The terrace's hop runs along the step, between the first and second rows behind the edge's own. A barrier for descending counts from the lowest site at the brink, or from the terrace's if the brink has none. An Ehrlich–Schwoebel barrier is the descent's saddle less that of the terrace's hop. In an exchange the adatom takes the place of an atom of the edge, and pushes it out to the step's foot. Exchange on the terrace and along the foot isn't covered, though on some (100) faces it is the terrace's easier move.", "energies_eV": {"barrier for hopping on the terrace": {"RPBE": 0.047, "r²SCAN+rVV10": 0.122}, "barrier for hopping along the step's foot": {"RPBE": 0.319, "r²SCAN+rVV10": 0.31}, "barrier for descending by a hop": {"RPBE": 0.547, "r²SCAN+rVV10": 0.857}, "Ehrlich–Schwoebel barrier, by a hop": {"RPBE": 0.481, "r²SCAN+rVV10": 0.733}, "barrier for descending by exchange": {"RPBE": 0.349, "r²SCAN+rVV10": 0.414}, "Ehrlich–Schwoebel barrier, by exchange": {"RPBE": 0.284, "r²SCAN+rVV10": 0.289}, "energy at the step's foot, from the terrace": {"RPBE": -0.687, "r²SCAN+rVV10": -0.587}, "adsorption energy at the step's foot": {"RPBE": -3.99, "r²SCAN+rVV10": -4.624}}, "rates_per_second": {"about": "At 25, 100, 250 and 400 °C, for crossing one copy of that saddle from the site that its barrier counts from, by transition-state theory with no tunnelling or recrossing. Every method takes RPBE's prefactors, which treat the adatom alone, on a held slab, as a quantum harmonic oscillator. The prefactors haven't been checked against measurements, and an error of 0.1 eV in a barrier changes a rate 49-fold at 25 °C and 5.6-fold at 400 °C.", "hopping on the terrace": {"prefactor": "1.3e12, 1.3e12, 1.3e12, 1.3e12 (from vibrations of 1.7, 1.8 and 4.8 THz at the site, and 2.4 and 4.8 THz across the saddle)", "RPBE": "2.0e11, 2.9e11, 4.4e11, 5.6e11", "r²SCAN+rVV10": "1.1e10, 2.8e10, 8.4e10, 1.5e11"}, "hopping along the step's foot": {"prefactor": "2.3e12, 2.3e12, 2.3e12, 2.3e12 (from vibrations of 2.0, 3.0 and 3.9 THz at the site, and 2.5 and 4.1 THz across the saddle)", "RPBE": "9.2e6, 1.1e8, 1.9e9, 9.3e9", "r²SCAN+rVV10": "1.3e7, 1.5e8, 2.3e9, 1.1e10"}, "descending by a hop": {"prefactor": "1.3e12, 1.3e12, 1.3e12, 1.3e12 (from vibrations of 1.7, 1.8 and 4.7 THz at the site, and 2.3 and 4.8 THz across the saddle)", "RPBE": "7.4e2, 5.3e4, 7.0e6, 1.0e8", "r²SCAN+rVV10": "4.2e-3, 3.5e0, 7.2e3, 5.0e5"}, "descending by exchange": {"prefactor": "1.3e12, 1.3e12, 1.3e12, 1.3e12 (assumed to be that for hopping on the terrace, so these rates may be tenfold off or more)", "RPBE": "1.6e6, 2.4e7, 5.5e8, 3.1e9", "r²SCAN+rVV10": "1.3e5, 3.2e6, 1.3e8, 1.0e9"}}, "sites_and_saddles_in_RPBE": {"terrace site": {"nearest_neighbours_A": "1 Co at 2.54, 2 Co at 2.55", "distance_beyond_the_edge's_row_A": -3.54, "height_over_the_edge's_row_A": 2.11, "most_displaced_atom_of_the_slab": "Co, by 0.07 Å", "adatom's_Bader_charge_e": 0.09, "adatom's_Hirshfeld_moment_muB_along_the_top_layer's": -0.12, "change_in_the_work_function_eV": -0.11, "atoms_around_the_adatom_A": "Sb 0.00 0.00 0.00; Co 0.00 -1.86 -1.73; Co -1.29 0.35 -2.17; Co 1.29 0.35 -2.17; Co -2.51 -1.80 -1.74; Co 2.51 -1.79 -1.74; Co 0.00 2.46 -2.58"}, "saddle on the terrace": {"energy_over_the_terrace_site_eV": 0.047, "nearest_neighbours_A": "2 Co at 2.49, 1 Co at 2.82", "distance_beyond_the_edge's_row_A": -3.12, "height_over_the_edge's_row_A": 2.09, "most_displaced_atom_of_the_slab": "Co, by 0.12 Å", "adatom's_Bader_charge_e": 0.07, "adatom's_Hirshfeld_moment_muB_along_the_top_layer's": -0.11, "change_in_the_work_function_eV": -0.11, "adatom's_rough_share_of_the_motion_along_the_path": 0.98, "atoms_around_the_adatom_A": "Sb 0.00 0.00 0.00; Co 0.81 -1.48 -1.83; Co -0.55 0.82 -2.28; Co -1.75 -1.36 -1.75; Co 1.96 0.73 -2.17; Co -0.50 -3.51 -1.44; Co -3.04 0.76 -2.24; Co 0.74 2.89 -2.67; Co 3.28 -1.40 -1.82; Co -0.51 -1.08 -3.89"}, "site at the brink": {"energy_over_the_terrace_site_eV": -0.019, "nearest_neighbours_A": "2 Co at 2.55, 1 Co at 2.57", "distance_beyond_the_edge's_row_A": -1.33, "height_over_the_edge's_row_A": 2.11, "most_displaced_atom_of_the_slab": "Co, by 0.08 Å", "adatom's_Bader_charge_e": 0.04, "adatom's_Hirshfeld_moment_muB_along_the_top_layer's": -0.12, "change_in_the_work_function_eV": -0.04, "atoms_around_the_adatom_A": "Sb 0.00 0.00 0.00; Co 1.29 0.37 -2.17; Co -1.29 0.37 -2.17; Co 0.00 -1.80 -1.82; Co 2.50 -1.70 -1.78; Co -2.51 -1.71 -1.78; Co 0.00 2.49 -2.59"}, "saddle of the descent by a hop": {"energy_over_the_terrace_site_eV": 0.528, "nearest_neighbours_A": "2 Co at 2.45", "distance_beyond_the_edge's_row_A": 0.95, "height_over_the_edge's_row_A": 1.87, "most_displaced_atom_of_the_slab": "Co, by 0.04 Å", "adatom's_Bader_charge_e": 0.06, "adatom's_Hirshfeld_moment_muB_along_the_top_layer's": -0.22, "change_in_the_work_function_eV": 0.03, "adatom's_rough_share_of_the_motion_along_the_path": 0.98, "atoms_around_the_adatom_A": "Sb 0.00 0.00 0.00; Co 1.28 0.57 -2.01; Co -1.28 0.57 -2.01; Co 0.00 2.66 -2.37; Co 1.27 -1.32 -3.58; Co -1.27 -1.32 -3.58; Co 0.00 0.82 -4.07"}, "saddle of the descent by exchange": {"energy_over_the_terrace_site_eV": 0.331, "nearest_neighbours_A": "1 Co at 2.55, 1 Co at 2.57, 1 Co at 2.67, 1 Co at 2.75", "distance_beyond_the_edge's_row_A": -0.55, "height_over_the_edge's_row_A": 1.67, "most_displaced_atom_of_the_slab": "Co, by 1.22 Å, with its neighbours 1 Co at 2.21, 1 Co at 2.31, 1 Co at 2.52, 1 Sb at 2.55, 1 Co at 2.59 Å", "adatom's_Bader_charge_e": -0.1, "adatom's_Hirshfeld_moment_muB_along_the_top_layer's": -0.05, "change_in_the_work_function_eV": 0.01, "adatom's_rough_share_of_the_motion_along_the_path": 0.24, "atoms_around_the_adatom_A": "Sb 0.00 0.00 0.00; Co -0.87 -1.90 -1.46; Co 1.05 1.34 -1.91; Co -1.49 1.21 -1.85; Co 2.17 -0.80 -1.48; Co -2.89 -0.77 -1.49; Co 1.00 -0.61 -3.54; Co -1.47 -0.62 -3.54; Co -0.24 3.37 -2.36"}, "site at the step's foot": {"energy_over_the_terrace_site_eV": -0.687, "nearest_neighbours_A": "1 Co at 2.64, 2 Co at 2.66, 2 Co at 2.69", "distance_beyond_the_edge's_row_A": 2.31, "height_over_the_edge's_row_A": 0.27, "most_displaced_atom_of_the_slab": "Co, by 0.06 Å", "adatom's_Bader_charge_e": 0.0, "adatom's_Hirshfeld_moment_muB_along_the_top_layer's": -0.1, "change_in_the_work_function_eV": 0.02, "atoms_around_the_adatom_A": "Sb 0.00 0.00 0.00; Co 0.00 -1.82 -1.92; Co 1.27 2.22 -0.71; Co -1.27 2.22 -0.71; Co 1.31 0.33 -2.32; Co -1.31 0.33 -2.32; Co 2.52 -1.81 -1.95; Co -2.52 -1.81 -1.95; Co 0.00 2.49 -2.78"}, "saddle along the step's foot": {"energy_over_the_terrace_site_eV": -0.367, "nearest_neighbours_A": "1 Co at 2.55, 1 Co at 2.63, 2 Co at 2.70", "distance_beyond_the_edge's_row_A": 2.66, "height_over_the_edge's_row_A": 0.19, "most_displaced_atom_of_the_slab": "Co, by 0.17 Å", "adatom's_Bader_charge_e": 0.02, "adatom's_Hirshfeld_moment_muB_along_the_top_layer's": -0.09, "change_in_the_work_function_eV": -0.01, "adatom's_rough_share_of_the_motion_along_the_path": 0.94, "atoms_around_the_adatom_A": "Sb 0.00 0.00 0.00; Co 0.00 0.73 -2.44; Co 0.00 2.53 -0.70; Co -1.27 -1.45 -1.89; Co 1.27 -1.45 -1.89; Co 2.52 0.68 -2.27; Co -2.52 0.68 -2.27; Co -2.50 2.56 -0.69; Co 2.50 2.56 -0.69; Co 0.00 -3.59 -1.51; Co 1.27 2.83 -2.76; Co -1.27 2.83 -2.76; Co 0.00 -1.16 -4.02"}}, "clean_surface": {"work_function_eV": {"RPBE": 4.56, "r²SCAN+rVV10": 4.88}, "largest_Hirshfeld_moment_of_an_atom_muB": {"RPBE": 1.95, "r²SCAN+rVV10": 1.96}}, "free_atom": {"moment_muB": {"RPBE": 3.0, "r²SCAN+rVV10": 3.0}}, "run_times": ["r²SCAN+rVV10 relaxation of a bulk metal in the DFT code (1 atoms): 13 s on 8 vCPUs (AMD EPYC).", "r²SCAN+rVV10 relaxation of a clean slab (80 atoms): 780 s on 16 vCPUs (AMD EPYC).", "RPBE relaxation of a bulk metal in the DFT code (1 atoms): 6 s on 8 vCPUs (AMD EPYC).", "RPBE relaxation of a clean slab, 2 runs (80 atoms): 115 to 316 s each on 16 vCPUs (AMD EPYC, AMD EPYC 9755).", "search for sites and paths on the learned potential PET-OMat-S v1.0.0 (81 atoms): 109 s on 8 vCPUs (Intel Xeon).", "RPBE single points that steer the search in the DFT code, 7 runs (81 atoms): 12 to 18 s each on one H100.", "search for sites and paths on the learned potential PET-OMat-S v1.0.0, corrected to the DFT points so far, 4 runs (81 atoms): 114 to 174 s each on 8 vCPUs (AMD EPYC, Intel Xeon).", "RPBE points that settle a minimum, and its search for lower states, in the DFT code, 4 runs (81 atoms): 35 to 39 s each on one H100.", "RPBE points that settle a saddle, and its search for lower states, in the DFT code, 4 runs (81 atoms): 30 to 42 s each on one H100.", "RPBE single point of a clean slab, with the search for lower states, in the DFT code (80 atoms): 1,162 s on 16 vCPUs (Intel Xeon).", "RPBE states of a free atom in the DFT code (1 atoms): 14 s on 8 vCPUs (AMD EPYC).", "RPBE single points for the adatom's vibrations in the DFT code, 6 runs (81 atoms): 26 to 37 s each on one H100.", "r²SCAN+rVV10 single point of a clean slab, with the search for lower states, in the DFT code (80 atoms): 1,119 s on 16 vCPUs (AMD EPYC).", "r²SCAN+rVV10 states of a free atom in the DFT code (1 atoms): 122 s on 8 vCPUs (AMD EPYC).", "r²SCAN+rVV10 points that settle a minimum, and its search for lower states, in the DFT code, 3 runs (81 atoms): 53 to 66 s each on one H100.", "r²SCAN+rVV10 points that settle a saddle, and its search for lower states, in the DFT code, 4 runs (81 atoms): 57 to 81 s each on one H100."]}